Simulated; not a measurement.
{"formula": "Rb2KGaCl6", "space_group": "P-3m1", "property": "band gap", "method": {"name": "HSE06, without phonons or spin–orbit coupling, but for the values that name the coupling", "program": "dft"}, "caution": "The crystal's structure or ground state is in some doubt; see the notes after the results.", "structure": {"cell": {"a": 7.034, "c": 7.471}, "sites": [["Rb", "2d", "1/3", "2/3", 0.3474], ["K", "1a", 0, 0, 0], ["Ga", "1b", 0, 0, 0.5], ["Cl", "6i", 0.1595, 0.8405, 0.685]], "relaxed_in": "r²SCAN+rVV10", "starting_structure": "a calculated one from the Alexandria database"}, "values": {"band_gap_eV": 4.77, "gap_type": "direct", "valence_top_at": "Γ", "conduction_bottom_at": "Γ", "least_direct_gap_eV": 4.77, "band_gap_with_spin_orbit_eV": 4.77}, "ground_state": {"method": "r²SCAN+rVV10", "program": "dft", "energy_above_hull_meV_per_atom": 54, "band_gap_eV": 3.89, "magnetic_order": "none"}, "notes_on_the_results": {"notes": ["Spin–orbit coupling doesn't change the gap in r²SCAN on this structure, and so is taken not to change HSE06's.", "The remaining notes are on the crystal's structure and ground state.", "Another structure of this formula, one from the Materials Project in space group Fm-3m, lies 9 meV per atom below the crystal."], "on_the_method": {"known_error": "In our tests on ten ionic halides to which it gave 4 to 6 eV, HSE06 was 1.1 to 2.6 eV narrower than the measured band gap."}}, "run_times": {"this_property": ["HSE06 single point with band energies (10 atoms, 18 k-points, bands at 2 k-points): 6 s on 16 vCPUs (AMD EPYC).", "r²SCAN single point, 2 runs (10 atoms): 8 s (36 k-points) and 8 s (135 k-points) on 4 vCPUs (Intel Xeon).", "r²SCAN single point with band energies, 2 runs (10 atoms, 36 k-points): 7 s (bands at 3 k-points) and 20 s (bands at 39 k-points) on 4 vCPUs (Intel Xeon).", "r²SCAN+SOC single point with band energies (10 atoms, 36 k-points, with a search for the band edges over many further k-points): 8 s on 16 vCPUs (Intel Xeon).", "Together these used 6.6 vCPU-minutes.", "Of these, the runs added for a study of the band edges with spin–orbit coupling (methods run: r²SCAN, r²SCAN+SOC) used 5.0 vCPU-minutes.", "A calculation may also rest on runs that weren't added for it."]}}